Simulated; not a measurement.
{"film": "Co", "face": "Co(0001)", "precursor": "Co(CH2CHCH2)(CO)3", "co_reactants": ["O3"], "about": "A calculated cycle of thermal atomic layer deposition (ALD), in growth on one face of the film itself, so it says nothing of nucleation on another material. Its values are calculated, and use a measurement only where they say so. The precursor and the process may never have been tried, and volatility wasn't calculated. * marks an adsorbed species, (g) a gas and (s) a solid. Formulas show which atoms are joined, and no multiple bonds.", "caveat": "In rev-vdW-DF2's tests of this slab with Cl, CO and an adatom, a finer k-mesh than the energies' moved an energy of adsorption by up to 0.02 eV (1.2%), a wider cell (where the site was the same) by 0.01 eV (0.7%), and more held layers by 0.02 eV (0.9%), where the percentages are of those energies' mean size. r²SCAN+rVV10 makes the clean slab a stronger magnet than rev-vdW-DF2 does (1.80 μB an atom against 1.67), and can stand apart on it: counted from CH₄ and H₂, it puts a C atom 0.67 eV higher, against at most 0.13 on the pure metals without spin.", "series": ["Thermal ALD on Co(0001) with O3, in which the metal's precursor changes", "Thermal ALD on Co(0001) from Co(CH2CHCH2)(CO)3, in which the co-reactant changes", "Thermal ALD from Co(CH2CHCH2)(CO)3 and O3, in which the film or its face changes"], "conditions": "Co(CH2CHCH2)(CO)3 at 10 Pa for 2 s, then O3 at 100 Pa for 10 s, each followed by 5 s in vacuum.", "method": {"slab": "The slab was cut from the crystal at rev-vdW-DF2's lattice (a = 2.478, c = 4.003 Å), and is 6.0 Å thick, with its lowest 50% of atoms held. It's a magnet in rev-vdW-DF2, with up to 1.7 μB on an atom, and the learned potentials that proposed its structures take no spin.", "dft": "Plane-wave PAW DFT in our DFT code. Each adsorbed fragment and each step was calculated alone on a slab about 11 to 14 Å wide. Learned potentials proposed poses and paths, and rev-vdW-DF2 gave the structures and the adsorbates' harmonic vibrations. r²SCAN+rVV10, optB88-vdW and RPBE are single points on those. optB88-vdW is close kin to rev-vdW-DF2, so their agreement shows little. RPBE has no dispersion, and can leave a molecule unbound on those structures, which acts as a false barrier to its landing, so its kinetics means little for bulky precursors.", "network": "The steps were listed by rule: the loss of each ligand, the scissions of small fragments, chosen transfers of H and of ligands, and the ways to volatile products. A step outside that list may be faster. A metal complex or silane that any of our cycles doses is taken only in the pose in which it lands, even where a step makes it on the face. Some have a form that is lower by 0.2 to about 2 eV, so such a step can be far too slow. A larger ligand breaks down only by the one or two routes that a rough search with the learned potential PET-MAD found easiest, and takes H in one order. That choice matters: for one Ru precursor, adding other cycles' carbon fragments cut the growth 7 to 600 times, and the precursor's own deposition thousands of times.", "rates": "Harmonic transition-state theory, on the adsorbates' own modes less a saddle's lowest, with those under 50 cm⁻¹ raised to that, and ideal gases with their full entropy. There's no tunnelling, and equivalent paths count once. Diffusion and a molecule's landing in its adsorbed state are assumed to have no barrier. An atom joins or leaves a solid, with no barrier, as a bare adatom. On a flat face a lone one usually lies well above the solid, so the last ligand may leave more easily at a real step or island. A metal atom can also do so with one of the face's O, as at a kink, and in a further run with one halogen. Either can give etching, which may or may not be real. Where DFT's layers of a compound film's own elements, or of Al or Zn, gather into islands, atoms also pass straight between those and the solids, which can speed etching as well as growth, though a step's values are a lone adatom's. Other atoms first have to leave theirs.", "simulation": "Our own mean-field rate equations, with 15 sites a nm² and nothing fitted to measurements, ran from the clean face for up to 100 cycles. Residues can go on building up for thousands, so even a growth that isn't marked as still changing may later fall, or stop. By-products never return, one with a metal, Si or B but no C or H leaves no faster than its vapour pressure in that functional allows (where it isn't also a reactant, and the calculated solids and 100 Pa of O2 can make it up; RPBE's is often many powers of ten above the others', and can give false etching), and the face keeps its structure. In a cycle, residues stay on top and block the face, and a solid that their chemical potentials favour is only noted. The precursor was also run by itself, on the steps that all its cycles on this face share, and once more with its metal's carbides, nitrides, oxides and phosphides free to grow and one atomic layer of the film within reach. Any carbon of its own can also become graphite, with no barrier, in a third such run, and in no other. In those three its own O, and its N except on a nitride, are crowded as its other fragments are. No other solid has a surface of its own, so the model can miss the growth of an oxide that ends a real window. The cycles ended sooner only where they repeated exactly, or were very slow to integrate. Any others are marked as still changing if their deposit varied by over 5% plus 0.005 atoms a nm² in the last 30, unless they swing. A swing's mean can depend on the time steps. Bare foreign adatoms that are under 1e-20 a site name no solid, unless the face also holds islands of them, or bare carbon chains.", "crowding": "A fragment's binding weakens as in DFT's layers of it, or of one with the same two or more atoms other than H, and steeply beyond the densest, which a small cell can make too sharp for a large ligand. Any other, and NH3, is raised by the layer's spreading pressure times its van der Waals footprint, and if it's volatile by at most its binding. Any attraction in DFT's layers is left out, unless single atoms gather into islands. A gas with a calculated vapour pressure counts as volatile above 1e-4 Pa, a sharp switch that can itself start or stop the growth. Only this cycle's own layers lend their curves, so another cycle on this face may crowd the same fragment differently. A molecule that may lie on top of the layer takes almost no room, so one that evaporates slowly can pile up past a layer. A metal complex's saddle is raised as its reactants are, and any other by the mean of its two sides. There are no hydrogen bonds between unlike species, so NH3 and H2O are hindered too much. In 5678 of our rev-vdW-DF2 calculations of a fragment or a saddle in a layer of another, made after this rule was chosen, the mean rise was 0.52 eV, and 0.80 eV by this rule, whose mean error was 0.50 eV (77% of the rises' mean size). 40% of those layers were of O, CO, Cl or F, and 75% on pure metals. A full layer can jam, since a step's products need their whole size in it, which can give a false lack of growth. Growth can be very sensitive to those sizes: making one residue 7% smaller cut one cycle's a hundredfold, and giving fragments that differ only in H their own sizes, in place of one, moved some onsets by over 200 K, in several functionals alike. The model also assumes that H crowds only H, that bare metal atoms crowd only each other, that a co-reactant's own O, N, halogen, Si, B, Al or Zn species crowd only each other (but for O beside a halide or oxide precursor), and that all the rest crowd each other. In DFT's layers those groups do crowd each other. The assumption stands in for a real layer's defects and for reactions on top of it, so the groups' amounts can add up to more than a real face holds. One further run has a single group. Where a layer was calculated in two cells, and its lone fragment binds more strongly in the wider one than in the narrower, that gain is left out, as is any smaller repulsion."}, "checks_against_measurements": ["This model missed our pass mark against published processes (70% of each outcome right, and temperatures within 50 K, better than guessing their median and 75% in order). So did an earlier version, whose cases guided its changes. It ran at its own doses, on flat faces, and is fitted to no case, but wasn't built blind to any. Growth counted, self-limited or not, at any temperature that the paper tried, unless one foreign solid stayed favoured. The figures are rev-vdW-DF2's. Its new cases are too few for a pass. Of 6 processes that grew the metal, it grew it in 3, but all of those are just old cases with one more dose. In 6 that grew an oxide or a nitride, it grew no metal, but nothing else either. For 7 precursors, its temperatures of decomposition were a mean 219 K from the published ones (42% of the absolute temperature; +162 K with its sign), or 120 K (23%; +40 K) if their carbon can become graphite, against 85 K for guessing their median. Many of the published ones are only upper bounds, and one is disputed. On the old cases, which are no test of the changes, it grew the metal in 19 of the 24 that did (RPBE in 4, and rev-vdW-DF2 in 2 if every adsorbate crowds every other), and wrongly in 3 of the 11 that didn't. It was off by 78 K (16%; +58 K) in 18 lowest reported temperatures of growth, against 47 K for guessing, and by 267 K (50%; +255 K) in 8 of decomposition, or 126 K (24%; +37 K) with graphite, against 86 K. Temperatures outside 50 to 650 °C count as those ends, and without graphite 9 of the 15 precursors didn't decompose below 650 °C. Most of the processes that grew the metal burn the ligands of Ru, Rh or Ir, and none confirms the model's growth from a chloride, or of a silicide or an aluminide.", "The model also missed our pass mark on published processes for Co, Cu, Ni, Pt, W and four nitrides, with no silicide or aluminide among them. They were listed beforehand, but the model was then changed after runs on closely related cycles, and a few weren't calculated. In rev-vdW-DF2 it grew the metal in 13 of 15 that did (7 if every adsorbate crowds every other, and 4 in RPBE), though two of those were only a Cu precursor's own decomposition. The count stayed at 13 until more of nitrogen's steps were added, which made it 14, but that came after these results had been seen, so the gain is no test. It grew the metal in just 2 of 12 more that had been set aside as poorer tests. It grew a conducting nitride in 2 of 10 that did, and only from 450 °C. Of 28 that gave an oxide, another nitride or nothing, it wrongly grew the conductor in 11 (4 with that crowding), and nothing in 14. With O₂ or O₃ as the only co-reactant, all 12 processes of Co, Cu, Ni and W really gave oxides, but it gave the metal in 7. It was off by a mean 122 K (23% of the absolute temperature; +89 K with its sign) in 11 lowest reported temperatures of growth, most of all on the nitrides, against 79 K for guessing their median. In 11 temperatures of decomposition, many only bounds and none on Cu or Ni, it was off by 264 K (51%; +264 K), or 135 K (26%; +84 K) with graphite, against 66 K. Those figures count as 650 °C the 2 that didn't grow below that, and the 7 that didn't decompose (1 with graphite).", "Against the tabulated enthalpies of 26 whole reactions of 12 precursors (halides, carbonyls and RuO₄), for each molecule of precursor, the mean absolute error was 1.57 eV (47% of the mean size) in rev-vdW-DF2, 1.59 (47%) in r²SCAN+rVV10, 1.94 (57%) in optB88-vdW and 1.76 (52%) in RPBE. Every one was too far uphill in every method, so the methods' spread doesn't show this error. VASP repeated three of them in all but RPBE, and was a further 0.05 to 0.36 eV uphill (2% to 13% of the error). In rev-vdW-DF2, 93 differences between them of over 0.3 eV (5.1 on average) were 15% off, and 95% had the right sign. So rev-vdW-DF2 missed our pass mark (0.5 eV and 15%). For 3 that burn two precursors' ligands, the mean absolute error was 5.53 eV (8.9% of the mean size) in rev-vdW-DF2, 4.46 (7.1%) in r²SCAN+rVV10, 5.67 (9.1%) in optB88-vdW and 4.88 (7.8%) in RPBE. So rev-vdW-DF2 missed our pass mark (the same).", "Against 15 barriers of small molecules on Ru, Rh, Ir and NiAl, derived from measurements (three are those of functionals that match molecular beams, one of them RPBE), the mean absolute error was 0.41 eV (46% of the mean size) in rev-vdW-DF2, 0.50 (55%) in r²SCAN+rVV10, 0.35 (39%) in optB88-vdW and 0.16 (18%) in RPBE. On average rev-vdW-DF2 put the 7 from the gas 0.56 eV (77%) too low, the 5 splittings on the surface 0.29 eV (31%) too low and the 3 recombinations 0.28 eV (22%) too high. In rev-vdW-DF2, 29 differences between them of over 0.2 eV (0.87 on average) were 58% off, and 86% had the right sign. So rev-vdW-DF2 missed our pass mark (0.2 eV and 25%, with differences under 50% off and 85% right in sign). RPBE met it. Trends between faces are barely tested. No measured case had a halogen, a precursor or a large ligand, or was on Mo or a silicide.", "Against 9 binding energies of H, O and small molecules on Ru, Rh and Ir, derived from measurements, the mean absolute error was 0.33 eV (29% of the mean size) in rev-vdW-DF2, 0.49 (43%) in r²SCAN+rVV10, 0.33 (29%) in optB88-vdW and 0.29 (25%) in RPBE. In rev-vdW-DF2, all of them were too strong. RPBE's error is mostly that of NH₃ and two alkanes, which it binds too weakly or not at all. In rev-vdW-DF2, 7 differences between them of over 0.2 eV (0.61 on average) were 25% off, and 100% had the right sign. So rev-vdW-DF2 missed our pass mark (0.2 eV and 25%, with differences under 50% off and 85% right in sign). Trends between faces are barely tested. No measured case had a halogen, a precursor or a large ligand, or was on Mo or a compound."], "this_network": {"fragments": 70, "steps": {"with a saddle": 128, "with no saddle on their lowest proposed path": 3, "with an estimated top": 2, "dropped, since a fragment of theirs falls apart by itself": 1}, "layers": 11}, "how_steps_are_given": "Each functional's list is the reaction energy and the barrier (electronic, in eV), and log10 of the rate constant per second at 200, 300 and 400 °C. All are for the bare face, and count from reactants that lie apart, so crowding changes them. A rate is the constant times each reactant's coverage, and a landing's is for one site at its dose's pressure. The bonds and the prefactor are rev-vdW-DF2's, and the prefactor goes with the electronic barrier at 300 °C. The lists of fastest steps rank only scissions, chosen transfers and desorption, and not additions or most other reverse steps, which may be faster.", "cycle": {"simulation": "rev-vdW-DF2's at 250 °C", "outcome": "self-limited growth", "its last cycle's balance for each Co atom, to two figures, without traces but with side reactions, which an endless supply of gas can make huge": "Co(CH2CHCH2)(CO)3(g) + 2.8e+06 O3(g) → Co(s) + 0.17 CH2CCH2(g) + 4.2 CO2(g) + 1.3 CO(g) + 2.1 H2(g) + 4.2e+06 O2(g)", "route": "One closed route along that cycle's net flows, for one unit of Co. Others run beside it, so its net reaction needn't be the balance.", "net": {"reaction": "Co(CH2CHCH2)(CO)3(g) + 3 O3(g) → Co(s) + 6 CO2(g) + 5/2 H2(g)", "electronic energy, and free energy at 200, 300 and 400 °C with each gas at 1 bar, in eV": {"rev-vdW-DF2": [-22.91, -25.62, -26.12, -26.63], "r²SCAN+rVV10": [-24.25, -26.95, -27.45, -27.96], "optB88-vdW": [-23.06, -25.76, -26.27, -26.77], "RPBE": [-23.2, -25.9, -26.4, -26.91]}, "agreement": "The functionals agree on the sign at 300 °C, where they differ by up to 1.33 eV, or 5% of its mean size.", "by_other_methods": {"about": "Enthalpy at 298 K, partly from measurement. The gases and the solid's free atoms are in each method, in Gaussians, with rev-vdW-DF2's vibrations. The atoms condense by their elements' measured enthalpies of sublimation (CRC Handbook, 2000), and a compound forms from its elements in rev-vdW-DF2. It has no spin–orbit coupling, whose lowering of a heavy atom would put deposition further downhill. No rate or simulation uses it. Against the tabulated enthalpies of 12 reductions of gaseous halides and oxides by H₂, the mean absolute error was 0.46 eV (20% of the mean size) in ωB97M-V, 0.55 (23%) in ωB97M(2) and 0.35 (15%) in CCSD(T). So ωB97M-V missed our pass mark (0.5 eV and 15%). On the 26 reactions by which the slabs' methods were checked, the mean absolute error was 0.72 eV (21% of the mean size) in ωB97M-V, 0.85 (25%) in ωB97M(2) and 0.32 (9.4%) in CCSD(T). On the 3 that burn ligands, the mean absolute error was 1.68 eV (2.7% of the mean size) in ωB97M-V, 1.68 (2.7%) in ωB97M(2) and 0.32 (2.1%) in CCSD(T) (on the 1 that gave a value). No scored case had Rh or Ir. The double hybrid ωB97M(2) can break down on Ni and Co complexes: it gives 4.0 eV for Ni(CO)4 → Ni + 4 CO, over twice CCSD(T)'s 1.9. No scored case had Co.", "enthalpy_at_25_°C_eV": {"ωB97M-V": -26.84, "ωB97M(2)": -23.15}}}, "doses": [{"dose": "Co(CH2CHCH2)(CO)3", "sum": "Co(CH2CHCH2)(CO)3(g) + 3 O* → Co(s) + 3 CO2(g) + 5/2 H2(g) + 3 C*", "steps": [{"step": "Co(CH2CHCH2)(CO)3(g) → Co(CH2CHCH2)(CO)3*", "rev-vdW-DF2": [-2.64, 0.0, 3.8, 3.7, 3.7], "r²SCAN+rVV10": [-2.75, 0.0, 3.8, 3.7, 3.7], "optB88-vdW": [-2.46, 0.0, 3.8, 3.7, 3.7], "RPBE": [-0.22, 0.0, 0.7, 0.2, -0.1]}, {"step": "Co(CH2CHCH2)(CO)3* → Co(CH2CHCH2)(CO)2* + CO*", "rev-vdW-DF2": [-0.52, 10.9, 11.2, 11.4], "r²SCAN+rVV10": [-0.36, 0.26, 9.8, 10.3, 10.6], "optB88-vdW": [-0.48, 0.13, 11.1, 11.4, 11.6], "RPBE": [-0.55, 0.13, 11.1, 11.3, 11.5], "bonds_at_the_saddle": "Co–O 2.21 Å", "log10_prefactor": 12.5}, {"step": "Co(CH2CHCH2)(CO)2* → Co(CH2CHCH2)(CO)* + CO*", "rev-vdW-DF2": [0.0, 0.27, 10.7, 11.2, 11.6], "r²SCAN+rVV10": [0.0, 13.0, 13.1, 13.1], "optB88-vdW": [0.01, 0.27, 10.7, 11.2, 11.5], "RPBE": [-0.12, 0.27, 10.7, 11.2, 11.5], "bonds_at_the_saddle": "Co–O 2.43 Å", "log10_prefactor": 13.6}, {"step": "Co(CH2CHCH2)(CO)* → Co(CH2CHCH2)* + CO*", "rev-vdW-DF2": [0.12, 0.13, 11.1, 11.4, 11.6], "r²SCAN+rVV10": [0.24, 0.26, 9.7, 10.2, 10.6], "optB88-vdW": [0.09, 0.1, 11.5, 11.6, 11.8], "RPBE": [0.06, 0.12, 11.2, 11.5, 11.6], "bonds_at_the_saddle": "Co–C 2.34 Å", "log10_prefactor": 12.5}, {"step": "Co(CH2CHCH2)* + O* → CoO(CH2CHCH2)*", "rev-vdW-DF2": [-0.21, 0.17, 10.7, 11.0, 11.3], "r²SCAN+rVV10": [-0.39, 0.1, 11.5, 11.7, 11.8], "optB88-vdW": [-0.19, 0.17, 10.7, 11.0, 11.3], "RPBE": [-0.19, 0.24, 10.0, 10.4, 10.7], "bonds_at_the_saddle": "Co–O 2.60 Å", "log10_prefactor": 12.5}, {"step": "CoO(CH2CHCH2)* → CoO* + CH2CHCH2*", "rev-vdW-DF2": [0.27, 0.76, 5.5, 6.8, 7.7], "r²SCAN+rVV10": [-0.01, 0.93, 3.6, 5.3, 6.4], "optB88-vdW": [0.33, 0.79, 5.2, 6.5, 7.5], "RPBE": [0.41, 0.97, 3.3, 5.0, 6.2], "bonds_at_the_saddle": "Co–C 2.92 Å", "log10_prefactor": 13.5}, {"step": "CH2CHCH2* → CH2CHCH* + H*", "rev-vdW-DF2": [0.0, 0.5, 9.0, 9.7, 10.2], "r²SCAN+rVV10": [0.09, 0.7, 6.8, 7.9, 8.7], "optB88-vdW": [0.04, 0.55, 8.4, 9.2, 9.8], "RPBE": [0.08, 0.61, 7.8, 8.7, 9.4], "bonds_at_the_saddle": "C–H 1.69 Å", "log10_prefactor": 14.1}, {"step": "CH2CHCH* → CHCHCH* + H*", "rev-vdW-DF2": [-0.1, 0.41, 10.0, 10.6, 11.0], "r²SCAN+rVV10": [0.04, 0.61, 7.8, 8.8, 9.5], "optB88-vdW": [-0.07, 0.44, 9.6, 10.3, 10.7], "RPBE": [0.01, 0.51, 8.9, 9.7, 10.3], "bonds_at_the_saddle": "C–H 1.65 Å", "log10_prefactor": 14.2}, {"step": "CHCHCH* → C2H2* + CH*", "note": "Its top is the highest of several saddles.", "rev-vdW-DF2": [-0.31, 0.64, 6.6, 7.7, 8.5], "r²SCAN+rVV10": [-0.07, 0.91, 3.7, 5.4, 6.5], "optB88-vdW": [-0.28, 0.7, 5.9, 7.2, 8.1], "RPBE": [-0.24, 0.73, 5.6, 6.9, 7.9], "bonds_at_the_saddle": "C–C 1.97 Å", "log10_prefactor": 13.3}, {"step": "C2H2* → 2 CH*", "rev-vdW-DF2": [0.46, 1.21, 0.8, 3.0, 4.5], "r²SCAN+rVV10": [1.15, 1.6, -3.4, -0.5, 1.6], "optB88-vdW": [0.42, 1.21, 0.8, 3.0, 4.5], "RPBE": [0.56, 1.28, 0.0, 2.4, 4.0], "bonds_at_the_saddle": "C–C 1.89 Å", "log10_prefactor": 13.6}, {"step": "CoO* → Co(s) + O*, as at a kink, with no saddle by assumption", "reaction_energy_eV": {"rev-vdW-DF2": -1.29, "r²SCAN+rVV10": -0.96, "optB88-vdW": -1.24, "RPBE": -1.21}}, {"step": "CO* + O* → CO2*", "times": "3", "rev-vdW-DF2": [1.2, 1.43, -2.2, 0.5, 2.4], "r²SCAN+rVV10": [1.07, 1.16, 0.7, 2.8, 4.4], "optB88-vdW": [1.15, 1.41, -2.0, 0.6, 2.5], "RPBE": [0.49, 1.3, -0.8, 1.6, 3.3], "bonds_at_the_saddle": "O–C 1.59 Å", "log10_prefactor": 13.0}, {"step": "CO2* → CO2(g)", "times": "3", "rev-vdW-DF2": [12.5, 12.6, 12.7], "r²SCAN+rVV10": [0.23, 0.23, 11.7, 12.0, 12.1], "optB88-vdW": [0.21, 0.21, 11.9, 12.1, 12.3], "RPBE": [-0.07, 0.0, 13.0, 13.1, 13.1], "log10_prefactor": 14.0}, {"step": "CH* → C* + H*", "times": "3", "rev-vdW-DF2": [0.28, 1.03, 3.3, 5.1, 6.3], "r²SCAN+rVV10": [0.4, 1.22, 1.3, 3.4, 4.9], "optB88-vdW": [0.33, 1.09, 2.7, 4.5, 5.9], "RPBE": [0.44, 1.2, 1.6, 3.6, 5.1], "bonds_at_the_saddle": "C–H 1.66 Å", "log10_prefactor": 14.2}, {"step": "2 H* → H2*, with no saddle by assumption", "times": "5/2", "note": "Many starts of H2* fell apart as they relaxed on the learned potential PET-MAD, so the simulation lets it split and rejoin with no saddle, beside any path that has one. DFT didn't test that.", "reaction_energy_eV": {"rev-vdW-DF2": 0.81, "r²SCAN+rVV10": 0.94, "optB88-vdW": 0.78, "RPBE": 0.78}}, {"step": "H2* → H2(g)", "times": "5/2", "rev-vdW-DF2": [0.29, 0.29, 11.6, 12.0, 12.3], "r²SCAN+rVV10": [0.34, 0.34, 11.0, 11.6, 11.9], "optB88-vdW": [0.22, 0.22, 12.4, 12.7, 12.9], "RPBE": [0.02, 0.02, 13.0, 13.1, 13.1], "log10_prefactor": 14.6}]}, {"dose": "O3", "sum": "3 O3(g) + 3 C* → 3 CO2(g) + 3 O*", "steps": [{"step": "O3(g) → 3 O*", "times": "3", "note": "No minimum was found for O3*, whose pieces stand for it.", "rev-vdW-DF2": [-9.59, 0.0, 5.1, 5.0, 5.0], "r²SCAN+rVV10": [-10.3, 0.0, 5.1, 5.0, 5.0], "optB88-vdW": [-9.73, 0.0, 5.1, 5.0, 5.0], "RPBE": [-8.24, 0.0, 5.1, 5.0, 5.0]}, {"step": "C* + O* → CO*", "times": "3", "rev-vdW-DF2": [-0.54, 1.74, -5.0, -1.8, 0.5], "r²SCAN+rVV10": [-0.79, 1.6, -3.5, -0.6, 1.5], "optB88-vdW": [-0.55, 1.76, -5.2, -1.9, 0.4], "RPBE": [-0.97, 1.66, -4.1, -1.0, 1.1], "bonds_at_the_saddle": "C–O 1.80 Å", "log10_prefactor": 13.5}, {"step": "CO* + O* → CO2*", "times": "3", "values": "as above"}, {"step": "CO2* → CO2(g)", "times": "3", "values": "as above"}]}]}, "competing_reactions": {"fastest_steps_of_each_reactant_and_ligand": {"Co(CH2CHCH2)(CO)3*": [{"step": "Co(CH2CHCH2)(CO)3* → Co(CH2CCH2)(CO)3* + H*, with no saddle by assumption", "note": "Many starts of Co(CH2CHCH2)(CO)3* fell apart as they relaxed on the learned potential PET-MAD, so the simulation lets it split and rejoin with no saddle, beside any path that has one. DFT didn't test that.", "reaction_energy_eV": {"rev-vdW-DF2": -0.31, "r²SCAN+rVV10": -0.22, "optB88-vdW": -0.15, "RPBE": 0.38}}, {"step": "Co(CH2CHCH2)(CO)3* → Co(CO)3* + CH2CHCH2*", "rev-vdW-DF2": [-0.56, 0.27, 10.9, 11.4, 11.7], "r²SCAN+rVV10": [-0.93, 0.14, 12.3, 12.5, 12.6], "optB88-vdW": [-0.45, 0.27, 11.0, 11.4, 11.7], "RPBE": [-0.43, 0.2, 11.7, 12.0, 12.2], "bonds_at_the_saddle": "Co–C 2.49 Å", "log10_prefactor": 13.7}, {"step": "Co(CH2CHCH2)(CO)3* → Co(CH2CHCH2)(CO)2* + CO*", "values": "as above"}, {"step": "Co(CH2CHCH2)(CO)3* → Co(CH2CHCH2)(CO)3(g)", "rev-vdW-DF2": [2.64, 2.64, -9.7, -4.7, -1.2], "r²SCAN+rVV10": [2.75, 2.75, -10.8, -5.7, -2.0], "optB88-vdW": [2.46, 2.46, -7.7, -3.1, 0.1], "RPBE": [0.22, 0.22, 13.0, 13.1, 13.1], "log10_prefactor": 18.5}], "CH2CHCH2*": [{"step": "CH2CHCH2* → CH2CHCH* + H*", "values": "as above"}, {"step": "CH2CHCH2* + O* → CH2CHCH* + OH*", "rev-vdW-DF2": [0.31, 1.13, 2.2, 4.1, 5.4], "r²SCAN+rVV10": [0.22, 1.03, 3.2, 4.9, 6.1], "optB88-vdW": [0.33, 1.19, 1.5, 3.5, 4.9], "RPBE": [0.32, 1.15, 1.9, 3.9, 5.2], "bonds_at_the_saddle": "C–H 1.46 Å, H–O 1.25 Å", "log10_prefactor": 14.0}], "CO*": [{"step": "CO* → CO(g)", "rev-vdW-DF2": [1.79, 1.79, -2.8, 0.4, 2.6], "r²SCAN+rVV10": [1.69, 1.69, -1.8, 1.2, 3.3], "optB88-vdW": [1.71, 1.71, -2.0, 1.0, 3.2], "RPBE": [1.22, 1.22, 3.2, 5.3, 6.8], "log10_prefactor": 16.1}, {"step": "CO* → C* + O*", "rev-vdW-DF2": [0.54, 2.28, -11.9, -7.7, -4.8], "r²SCAN+rVV10": [0.79, 2.39, -13.0, -8.7, -5.6], "optB88-vdW": [0.55, 2.31, -12.1, -7.9, -5.0], "RPBE": [0.97, 2.62, -15.5, -10.7, -7.3], "bonds_at_the_saddle": "C–O 1.80 Å", "log10_prefactor": 12.4}]}, "the_precursor_alone": {"about": "One dose and purge of the precursor on the clean face at 400 °C, in rev-vdW-DF2's simulation.", "gases_given_off_less_taken_up_per_nm2": {"CO(g)": 33, "H2(g)": 15, "Co(CH2CHCH2)(CO)3(g)": -11, "CH2CCH2(g)": 6.3, "C2H2(g)": 0.0054}, "left_on_each_nm2": {"C*": 14}, "one_of_its_routes": "Co(CH2CHCH2)(CO)3(g) → Co(s) + CH2CCH2(g) + 3 CO(g) + 1/2 H2(g)", "steps": [{"step": "Co(CH2CHCH2)(CO)3(g) → Co(CH2CHCH2)(CO)3*", "values": "as above"}, {"step": "Co(CH2CHCH2)(CO)3* → Co(CH2CCH2)(CO)3* + H*, with no saddle by assumption", "values": "as above"}, {"step": "Co(CH2CCH2)(CO)3* → Co(CH2CCH2)(CO)2* + CO*", "rev-vdW-DF2": [-0.13, 0.15, 11.8, 12.1, 12.2], "r²SCAN+rVV10": [0.06, 0.27, 10.5, 11.0, 11.3], "optB88-vdW": [-0.14, 0.14, 11.9, 12.1, 12.3], "RPBE": [-0.45, 0.03, 13.0, 13.0, 13.1], "bonds_at_the_saddle": "Co–O 2.70 Å", "log10_prefactor": 13.3}, {"step": "Co(CH2CCH2)(CO)2* → Co(CH2CCH2)(CO)* + CO*", "rev-vdW-DF2": [-0.26, 0.07, 12.2, 12.4, 12.5], "r²SCAN+rVV10": [-0.28, 0.06, 12.4, 12.5, 12.6], "optB88-vdW": [-0.28, 0.02, 12.8, 12.8, 12.9], "RPBE": [-0.43, 0.0, 13.0, 13.1, 13.1], "bonds_at_the_saddle": "Co–O 2.44 Å", "log10_prefactor": 13.0}, {"step": "Co(CH2CCH2)(CO)* → Co(CH2CCH2)* + CO*", "rev-vdW-DF2": [0.33, 0.49, 8.0, 9.0, 9.6], "r²SCAN+rVV10": [0.0, 0.41, 8.9, 9.7, 10.2], "optB88-vdW": [0.33, 0.44, 8.6, 9.4, 10.0], "RPBE": [0.21, 0.33, 9.7, 10.3, 10.8], "bonds_at_the_saddle": "Co–C 2.96 Å", "log10_prefactor": 13.3}, {"step": "Co(CH2CCH2)* → Co* + CH2CCH2*", "rev-vdW-DF2": [0.24, 0.43, 8.1, 9.0, 9.6], "r²SCAN+rVV10": [0.58, 0.69, 5.4, 6.7, 7.7], "optB88-vdW": [0.18, 0.37, 8.8, 9.5, 10.0], "RPBE": [0.12, 0.34, 9.2, 9.8, 10.3], "bonds_at_the_saddle": "Co–C 2.80 Å", "log10_prefactor": 12.8}, {"step": "CH2CCH2* → CH2CCH2(g)", "rev-vdW-DF2": [1.8, 1.8, -1.7, 1.6, 3.9], "r²SCAN+rVV10": [1.82, 1.82, -1.9, 1.4, 3.8], "optB88-vdW": [1.66, 1.66, -0.2, 2.8, 4.9], "RPBE": [0.64, 0.64, 10.8, 11.9, 12.6], "log10_prefactor": 17.5}, {"step": "CO* → CO(g)", "times": "3", "values": "as above"}, {"step": "2 H* → H2*, with no saddle by assumption", "times": "1/2", "values": "as above"}, {"step": "H2* → H2(g)", "times": "1/2", "values": "as above"}, {"step": "Co* → Co(s)", "reaction_energy_eV": {"rev-vdW-DF2": -1.03, "r²SCAN+rVV10": -0.95, "optB88-vdW": -0.98, "RPBE": -0.94}}]}, "by_thermodynamics": {"about": "Each reactant's most favourable overall reaction by itself or with the film, whatever its rate, among the calculated solids and this network's gases, by rev-vdW-DF2's free energy at 300 °C.", "Co(CH2CHCH2)(CO)3": {"reaction": "Co(CH2CHCH2)(CO)3(g) → Co(s) + 13/4 C(s) + 3/2 CO2(g) + 5/4 CH4(g)", "electronic energy, and free energy at 200, 300 and 400 °C with each gas at 1 bar, in eV": {"rev-vdW-DF2": [-2.87, -3.62, -3.77, -3.91], "r²SCAN+rVV10": [-3.17, -3.92, -4.06, -4.2], "optB88-vdW": [-2.8, -3.55, -3.69, -3.83], "RPBE": [-2.43, -3.18, -3.33, -3.47]}, "agreement": "The functionals agree on the sign at 300 °C, where they differ by up to 0.73 eV, or 20% of its mean size."}, "O3": {"reaction": "9/4 Co(s) + O3(g) → 3/4 Co3O4(s)", "electronic energy, and free energy at 200, 300 and 400 °C with each gas at 1 bar, in eV": {"rev-vdW-DF2": [-7.45, -6.3, -6.08, -5.86], "r²SCAN+rVV10": [-9.33, -8.19, -7.96, -7.74], "optB88-vdW": [-8.06, -6.91, -6.69, -6.47], "RPBE": [-6.02, -4.87, -4.65, -4.43]}, "agreement": "The functionals agree on the sign at 300 °C, where they differ by up to 3.31 eV, or 52% of its mean size."}}, "decomposition_in_the_gas": {"method": "Single points in Gaussian bases in our DFT code, on PBE0-D3(BJ) structures, for the single steps that a search with the learned potential OrbMol-v2 found likeliest. Saddles have transition-state theory's rates, and bonds that break without one a ceiling, from rejoining at every collision. The rates are for 10 Pa of the vapour in 100 Pa of N2, and are forward ones alone, so less is lost where the products rejoin. Surfaces, chains and routes of several steps aren't counted, and can be far faster. Against 5 measured rates of silanes' and aluminium alkyls' eliminations at high pressure, the rates were off by a mean factor of 18.1 in ωB97M-V, 19.8 in PBE0-D3(BJ) and 86.0 in r²SCAN-D4. As free-energy barriers, in ωB97M-V, 8 differences between them of over 0.2 eV (0.68 on average) were 29% off, and 100% had the right sign. So ωB97M-V missed our pass mark (tenfold, with differences under 50% off and 85% right in sign). No transition metal's rate was checked, nor the slowing at low pressure. These rates aren't in the simulation.", "Co(CH2CHCH2)(CO)3": {"fastest_at_400_°C": "Co(CH2CHCH2)(CO)3 → Co(CH2CHCH2)(CO)2 + CO", "log10 of a ceiling on the calculated channels' forward rate per second at 200, 300 and 400 °C": {"ωB97M-V": [5.6, 6.3, 6.6], "PBE0-D3(BJ)": [4.8, 5.8, 6.3], "r²SCAN-D4": [3.1, 4.9, 5.8], "ωB97M(2)": [0.8, 3.6, 5.1], "CCSD(T)": [4.6, 5.7, 6.3]}}, "O3": {"fastest_at_400_°C": "O3 → O2 + O", "log10 of a ceiling on the calculated channels' forward rate per second at 200, 300 and 400 °C": {"ωB97M-V": [0.5, 1.8, 2.7], "PBE0-D3(BJ)": [0.5, 1.8, 2.7], "r²SCAN-D4": [-1.4, 0.2, 1.4], "ωB97M(2)": [0.3, 1.6, 2.5], "CCSD(T)": [-1.6, 0.1, 1.3]}}}}, "simulated_growth": {"about": "Simulated every 25 °C. Growth is the metal's atoms a nm² in the last cycle, and counts from 0.15. It's unlimited, as in chemical vapour deposition, if it's over 30 or if a dose of the precursor by itself still deposits over a quarter as much after 200 to 1,900 s of it, on the shared steps, which lack any traps or routes that this cycle's add. That deposit may then still be changing, by tenfold or more. What one reactant deposits otherwise is named at about that share, and etching is a net loss of the metal. Such rates assume an endless supply of gas. Self-limited growth needn't be saturated, since the cycle may clear the residues that stop a reactant by itself. A window is where growth is self-limited, the metal's share of the deposit is within 9 at.% of the film's, the precursor doesn't go on depositing with its residues, and no foreign solid is named. One is named only if it's favoured at the end of every dose (in unlimited growth, of the precursor's), among the elements and the incomplete set of compounds, nearly all binary, that were calculated. The face also has to hold over one atom a nm² of each of its foreign elements, even if only in whole ligands, so a solid may be favoured within a window too. Of several, the one that gains most for each of its atoms is named, though another may be more stable. All four functionals put every checked deposition from a halide, a carbonyl or RuO4 too far uphill, by about half of its enthalpy's mean size, so a lack of growth, or etching, may be false even where they agree.", "doubt": "With O2 or O3 alone, all 12 checked published processes of Co, Cu, Ni and W gave oxides, which can't grow in these cycles, so the growth of metallic Co is probably false. With no Hubbard U, rev-vdW-DF2 forms CoO from its elements with a static energy of -1.58 eV, 32% less in size than r²SCAN+rVV10's -2.33, so it may miss an oxide. The precursor's carbon has no sink in the model's main runs, so any that stays shuts the face, and limits the growth by assumption. A lack of deposition by the precursor alone, or a window's upper end, is therefore no sign that it's stable. In the other limit, if its carbon can also become graphite with no barrier, which may be too easy, the precursor alone first goes on depositing at 100 °C in rev-vdW-DF2. Only bare C atoms and chains become graphite, so any other fragments can jam the face, and delay that by over 100 K. CoO leaves as fast as its vapour pressure in the model allows at 650 °C in RPBE. That rate is an upper bound, and the pressure can be several powers of ten off, so any etching, onset or end of growth there is unsure. Near or below the simulated amounts of C*, DFT's layers rebuild the face or react, so their saturation is unsure, and a real face may go on reacting. Whether rev-vdW-DF2 has a window rests on which adsorbates are assumed to crowd each other.", "rev-vdW-DF2": {"outcomes": {"50 to 75 °C": "no growth of Co, with solid Co3O4 favoured", "100 to 650 °C": "self-limited growth"}, "°C": [100, 150, 200, 250, 300, 350, 400], "Co in a cycle": [4.2, 5.9, 6.2, 5.9, 6.7, 11, 11], "Co from the precursor alone, with no sink for its carbon": [0, 0, 0, 0, 0, 0, 0], "Co from the precursor alone, if its residues can form solids, and its carbon graphite, with no barrier": [0.38, 13, 200, 3300, 31000, 150000, 150000], "C left in broken ligands by its first dose": [7.3, 14, 14, 14, 14, 14, 14], "at_75_°C_where_the_cycles_give_no_growth": {"left_on_each_nm2": {"O*": 19, "CoO(CH2CHCH2)*": 2.7, "CHCCHO*": 0.48}, "most_limiting_step": "Co(CH2CHCH2)(CO)3* → Co(CH2CCH2)(CO)3* + H*, in the dose and purge of Co(CH2CHCH2)(CO)3. Its barrier on the bare face is 0.00 eV. Made ten times faster both ways, it raises the growth a few cycles later from 2.6e-08 to 1.9e-07, the most of 41 tried that pile up no residue. Over the last 20 of 200 more cycles the mean growth is 1.4e-07 with that haste, and 1.8e-08 without."}}, "r²SCAN+rVV10": {"outcomes": {"50 to 75 °C": "no growth of Co, with solid Co3O4 favoured", "100 °C": "self-limited growth, with solid C favoured", "125 to 225 °C": "self-limited growth", "250 to 650 °C": "unlimited growth, with solid C favoured; the precursor by itself deposits more if its residues can form Co3C (which is unstable to its elements at 300 °C, and so stands for an impure film)"}, "°C": [100, 150, 200, 250, 300, 350, 400], "Co in a cycle": [3.0, 4.7, 4.5, 7.1, 16, 24, 28], "Co from the precursor alone, with no sink for its carbon": [0, 0.021, 0.24, 2.0, 8.5, 14, 17], "the same if its residues can form solids": [0, 0.022, 0.29, 2.8, 12, 23, 30], "Co from the precursor alone, if its residues can form solids, and its carbon graphite, with no barrier": [0, 0.32, 8.5, 110, 1400, 13000, 80000], "C left in broken ligands by its first dose": [6.7, 10, 9.7, 9.7, 10, 10, 10], "at_75_°C_where_the_cycles_give_no_growth": {"left_on_each_nm2": {"O*": 19, "CHCHO*": 3.8, "CoO(CH2CHCH2)*": 0.78, "CHCCHO*": 0.33}, "most_limiting_step": "Co(CH2CHCH)(CO)3* → Co(CO)3* + CH2CHCH*, in the dose and purge of Co(CH2CHCH2)(CO)3. Its barrier on the bare face is 0.29 eV. Made ten times faster both ways, it raises the growth a few cycles later from 1.1e-06 to 6.1e-06, the most of 34 tried that pile up no residue. Over the last 20 of 200 more cycles the mean growth is 1.2e-05 with that haste, and 5e-06 without."}}, "optB88-vdW": {"outcomes": {"50 to 75 °C": "no growth of Co, with solid Co3O4 favoured", "100 °C": "self-limited growth, with solid Co3O4 favoured", "125 to 650 °C": "self-limited growth"}, "°C": [100, 150, 200, 250, 300, 350, 400], "Co in a cycle": [4.1, 5.8, 6.9, 6.0, 6.0, 6.5, 7.0], "Co from the precursor alone, with no sink for its carbon": [0, 0, 0, 0, 0, 0, 0], "Co from the precursor alone, if its residues can form solids, and its carbon graphite, with no barrier": [0.075, 11, 78, 1800, 26000, 160000, 150000], "C left in broken ligands by its first dose": [8.7, 15, 14, 14, 14, 14, 14], "at_75_°C_where_the_cycles_give_no_growth": {"left_on_each_nm2": {"O*": 19, "CoO(CH2CHCH2)*": 2.3, "CHCCHO*": 1.1}}}, "RPBE": {"outcomes": {"50 to 150 °C": "no growth of Co, with solid Co3O4 favoured", "175 to 650 °C": "self-limited growth"}, "°C": [100, 150, 200, 250, 300, 350, 400], "Co in a cycle": [0, 0, 1.4, 1.6, 1.9, 2.0, 2.0], "Co from the precursor alone, with no sink for its carbon": [0.0054, 0.0064, 0.0079, 0.011, 0.014, 0.019, 0.027], "Co from the precursor alone, if its residues can form solids, and its carbon graphite, with no barrier": [0.0078, 0.72, 5.1, 5.6, 4.4, 3.6, 3.1], "still_changing_in_the_last_cycle": "150 °C", "earlier_cycles_that_did_grow_where_the_last_doesn't,_if_ten_or_more": {"50 °C": 17, "75 °C": 18, "100 °C": 17, "125 °C": 17, "150 °C": 17}, "C left in broken ligands by its first dose": [3.1, 3.5, 3.3, 3.3, 3.3, 3.2, 3.1], "at_150_°C_where_the_cycles_give_no_growth": {"left_on_each_nm2": {"O*": 12, "CoO(CH2CHCH2)*": 3.0}, "most_limiting_step": "The face is still slowly filling with C and O, of which the doses remove less than they bring."}}, "rev-vdW-DF2, if every adsorbate crowds every other": {"50 to 450 °C": "no growth of Co, with solid Co3O4 favoured", "475 to 650 °C": "no growth of Co, with solid Co3O4 favoured; the precursor by itself deposits more if its residues can form Co3C (which is unstable to its elements at 300 °C, and so stands for an impure film)"}}, "one_simulated_cycle": {"about": "Cycle 3 of rev-vdW-DF2's simulation at 250 °C, on each nm². Only the largest amounts are given.", "doses": [{"dose": "Co(CH2CHCH2)(CO)3", "gases_given_off_less_taken_up": {"H2(g)": 13, "CO2(g)": 10, "CO(g)": 7.7, "Co(CH2CHCH2)(CO)3(g)": -5.9, "CH2CCH2(g)": 0.98, "C2H2(g)": 0.088, "H2O(g)": 0.014}, "left_after_its_purge": {"C*": 14, "O*": 4.8}}, {"dose": "O3", "gases_given_off_less_taken_up": {"O2(g)": 25000000, "O3(g)": -17000000, "CO2(g)": 14}, "left_after_its_purge": {"O*": 16}}]}, "simulated_window_up_to_400_°C": {"rev-vdW-DF2": "100 to 400 °C", "r²SCAN+rVV10": "125 to 225 °C", "optB88-vdW": "125 to 400 °C", "RPBE": "175 to 400 °C", "agreement": "All have one, and share 175 to 225 °C.", "rev-vdW-DF2, if every adsorbate crowds every other": "none", "what the precursor's own deposition leaves of each window if its carbon can also become graphite with no barrier": {"rev-vdW-DF2": "100 °C", "r²SCAN+rVV10": "125 to 150 °C", "optB88-vdW": "none", "RPBE": "none"}, "caveat": "Within rev-vdW-DF2's window, a long dose of the precursor by itself favours solid C. It might go on decomposing on that solid, which the model can't show, so a real window may end far lower.", "solids_within_a_cycle": "At 250 °C rev-vdW-DF2 favours solid C after Co(CH2CHCH2)(CO)3, by 1.08 eV an atom; and Co3O4 after O3, by 0.87 eV an atom. The model keeps such atoms on top, for another dose to remove, so a real film may be less pure, or that solid.", "self-limited growth, without the window's other conditions": {"rev-vdW-DF2": "100 to 400 °C", "r²SCAN+rVV10": "100 to 225 °C", "optB88-vdW": "100 to 400 °C", "RPBE": "175 to 400 °C"}}}